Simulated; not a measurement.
{"formula": "La2MoN4", "space_group": "P2_1/c", "property": "relaxed structure and formation energy", "method": {"name": "r²SCAN", "program": "dft", "known_error": "On compounds other than oxides and halides in our tests, it missed measured formation enthalpies by 0.06 eV per atom and volumes by 1.6% on average. Its competing phases and elements may have used any of our builds. Put on one zero, their energies agreed within 0.13 meV per atom in nine of ten, but about one magnetic run in fifty ended in another state."}, "notes": ["A learned potential took the relaxation's first steps, and DFT finished it. No distortion of lower symmetry was looked for, except any that an order of spins or orbitals brings, so the crystal may be unstable against one.", "The hull is built from a list of measured and predicted phases of these elements, in the same method. Most of those were relaxed by a learned potential and then loosely by DFT, which in a few left the potential's cell as it was.", "In our tests the cohesive energies of 22 transition metals missed by 0.4 eV per atom on average, and a compound carries its elements' errors in proportion.", "A label such as La1 counts that element's sites, in the structure's order.", "The formation energy is relative to double hcp La, bcc Mo and N₂ molecules.", "Our list of phases has no other structure of this formula, so none was compared.", "The gap in r²SCAN is typically 20 to 30% too narrow, by our tests."], "structure": {"cell": {"a": 5.995, "b": 7.397, "c": 11.405, "beta": 117.04}, "sites": [["La", "4e", 0.0249, 0.0055, 0.3011], ["La", "4e", 0.2977, 0.6591, 0.5682], ["Mo", "4e", 0.3506, 0.218, 0.585], ["N", "4e", 0.1309, 0.1671, 0.1362], ["N", "4e", 0.266, 0.5196, 0.0572], ["N", "4e", 0.2794, 0.1773, 0.9234], ["N", "4e", 0.3108, 0.7473, 0.7971]], "relaxed_in": "r²SCAN", "before_relaxation": {"source": "a guess, made by putting other elements into another crystal's structure, and relaxing or resizing it with learned potentials", "space_group": "P2_1/c", "cell": {"a": 5.949, "b": 7.356, "c": 11.426, "beta": 117.5}, "sites": [["La", "4e", 0.0202, 0.0009, 0.3012], ["La", "4e", 0.3031, 0.6525, 0.5719], ["Mo", "4e", 0.3475, 0.2165, 0.583], ["N", "4e", 0.126, 0.1714, 0.1354], ["N", "4e", 0.2672, 0.523, 0.056], ["N", "4e", 0.2735, 0.1731, 0.9221], ["N", "4e", 0.3125, 0.7499, 0.7955]]}}, "values": {"formation_energy_eV_per_atom": -1.37, "energy_above_hull_meV_per_atom": 0, "cohesive_energy_eV_per_atom": 6.03, "band_gap_eV": 2.19, "gap_is_direct": true, "least_direct_gap_eV": 2.19, "density_g_per_cm3": 6.34, "volume_Å3_per_atom": 16.09, "magnetic_order": "none", "dimensions_of_bonding": 3, "is_polar": false, "nearest_neighbours_Å": {"Mo–N": 1.82, "La–N": 2.38}, "neighbours": {"La1": "8 N at 2.54 to 2.87 Å, 3 Mo (1 at 3.32, 1 at 3.48 and 1 at 3.74 Å) and 6 La at 3.74 to 3.92 Å", "La2": "8 N at 2.38 to 3.51 Å, 4 Mo at 3.28 to 3.58 Å and 5 La at 3.74 to 3.96 Å [2 more N at 3.72 to 3.78 Å]", "Mo": "4 N (1 at 1.82, 1 at 1.86 and 2 at 1.87 Å) and 6 La at 3.28 to 3.58 Å [MoN₄ tetrahedron, angles 104 to 114°]", "N1 and N3": "1 Mo at 1.86 to 1.87 Å and 4 La at 2.50 to 2.96 Å", "N2": "1 Mo at 1.82 Å and 3 La (1 at 2.38, 1 at 2.61 and 1 at 2.87 Å)", "N4": "1 Mo at 1.87 Å and 4 La (3 at 2.55 to 2.66 and 1 at 3.20 Å)"}, "lowest_mixture_of_other_formulas": [{"formula": "La3MoN5", "space_group": "I4/mcm", "share_of_atoms": 0.643, "formation_energy_eV_per_atom": -1.394, "structure_is_from": "OQMD"}, {"formula": "LaMoN3", "space_group": "C2/c", "share_of_atoms": 0.357, "formation_energy_eV_per_atom": -1.101, "structure_is_from": "the Materials Project"}], "energy_above_that_mixture_meV_per_atom": -81}, "notes_on_the_results": {"notes": ["Through its 8 N, La1 shares faces with 6 La, edges with 1 La and 2 Mo, and corners with 4 La and 4 Mo. Through its 8 N, La2 shares faces with 5 La, edges with 1 La and 3 Mo, and corners with 8 La and 2 Mo. Through its 4 N, Mo shares edges with 5 La, and corners with 6 La.", "The relaxed crystal is itself among the listed phases, one built by analogy with a form of La₂CrN₄.", "No moments survive from a start with parallel spins.", "The band gap is direct, at the zone-boundary point k = (0.5, 0, 0). Here k is in the reciprocal axes of the conventional cell."]}, "run_times": {"relaxation_and_ground_state": ["The learned potential PET-MAD, first guess at the structure, which DFT may not use (28 atoms): 13 s on 4 vCPUs (AMD EPYC).", "r²SCAN single point, 2 runs (28 atoms): 12 s (24 k-points, spin-polarised) and 20 s (90 k-points) on 16 vCPUs (AMD EPYC).", "r²SCAN relaxation (28 atoms, 24 k-points, 6 steps): 14 s on 16 vCPUs (AMD EPYC).", "r²SCAN single point with band energies, 2 runs (28 atoms, 24 k-points): 17 s (bands at 26 k-points) and 27 s (bands at 75 k-points) on 16 vCPUs (AMD EPYC).", "Together these used 25 vCPU-minutes."]}}